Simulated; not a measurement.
{"property": "hyperfine couplings of a paramagnetic defect, as ESR and ENDOR would see them", "host": "orthorhombic Si₂N₂O", "formula": "Si2N2O", "defect": "N on a site of O next to N on a site of O", "symbol": "N_O–N_O", "charge": -1, "spin_S": "1/2", "method": "Every coupling is calculated by DFT, and not measured, in the plane-wave PAW program VASP 6.6.1 (a patched build), with the tensors as in Szász, Hornos, Marsman and Gali (Phys. Rev. B 88, 075202). Each is under its method's name: the screened hybrid HSE06; DD-PBE0, an unscreened hybrid with a share of 1/ε∞ = 0.311 of exact exchange (with ε∞ from r²SCAN in our DFT code); the meta-GGA r²SCAN; or the GGA PBEsol. With less exact exchange a trapped carrier tends to spread further. The cell has 160 sites, on r²SCAN's lattice from our DFT code, with the Γ point alone, a cutoff of 400 eV and the PAW files N, O and Si_GW. The starting structure and the spin came from an earlier search over sites, shapes and spins, in r²SCAN and HSE06 in our DFT code. HSE06 relaxed it at that spin, aiming at forces under 0.05 eV/Å. Each method was then made self-consistent at that one structure and spin, from HSE06's orbitals. The contact term includes VASP's perturbative term for the core's polarisation at N and O, which VASP finds with a GGA's potential in every method. It leaves out the frozen core's polarisation at Si. The calculation is scalar-relativistic, with no spin–orbit coupling, and so has no g shift and no orbital term. It has no vibrations either. Nuclear spins, moments and abundances are from EasySpin's table, after Stone (IAEA INDC(NDS)-0658 and 0650).", "lab_check": "For nuclei other than transition-metal guests' own, the method passed its check against 73 measured couplings of 45 centres: HSE06's median error in a coupling's size was 7%, with 65 within 30%. DD-PBE0's was 7%, r²SCAN's 10% and PBEsol's 19%. HSE06's median error in 16 measured quadrupole couplings' sizes was 8%, and 58 of 71 centres had the point group of their source's model. Signs weren't checked, and many of the measured values were read from abstracts or from others' tables. Another 8 measured centres have no finished calculation.", "known_error": "In tests in HSE06 on a few centres, the largest coupling of the atom with the most spin changed by up to 7% in a cell twice as large (5 centres, in SiC, AlN, Si₃N₄ and HfO₂), by up to 3% with a higher cutoff and finer grids (9 centres), and by under 1% when relaxed further (10). In the first two of those tests, weaker couplings changed by up to 11% and 6%. All of those were at the Γ point. For five more centres in smaller cells of InGaZnO₄, In₂O₃ and ZnO, three of them at a mean-value point, the higher cutoff and finer grids changed none by over 4%. In narrower gaps the spin reaches further, and the errors are larger: for Se⁺ in Si, in PBEsol, 512 sites on a mesh changed the nearest Si's coupling by about 20%, and a weaker one by over a factor of two. Each PAW file was tested on a few small radicals or free ions, against all-electron X2C in PySCF in the same functional, with the coupling's operator by our own code. Each isotope below has VASP's error in a for the worst test with s-like spin, and for the worst with pure p or d spin, whose a comes from polarisation alone, where there was such a test. Those errors are percentages of the all-electron HSE06 value, and a positive one lies on the side away from zero. With p or d spin, much of r²SCAN's and PBEsol's difference from HSE06 in a is this error in the core's treatment, so b and the atoms' spins compare the functionals more fairly. The field gradients weren't tested in that way. Quadrupole couplings of B, Zn, Ga, Ge and In may be somewhat off. Searching 61 defects again, with three times the random moves, found a lower state at 7 of their 183 stable charges (4%).", "definitions": "Couplings are for H = S·A·I, with the state's whole spin S, and include the sign of the isotope's magnetic moment. The isotropic part a is the contact term. The axial part b is half of the dipolar principal value of largest size, so an axial tensor has a + 2b along its axis and a − b across it. At g = 2, 28.0 MHz splits a line by 1 mT. Vzz is the electric field gradient's principal value of largest size, and η is |Vxx − Vyy|/|Vzz|. In the methods other than HSE06, b and Vzz are from the principal values whose axes lie nearest to HSE06's. An atom's spin is the net spin, in electrons, of all the space that is nearer to it than to any other atom, so a vacancy's is shared among its neighbours. The parts by angular momentum are those within its PAW sphere, which misses much of a diffuse orbital and can take in some of a neighbour's. Places are in Å from the defect's middle. They and the axes are in the Cartesian frame of the primitive cell below. A small v is a vacancy.", "notes": ["In the search this charge was never the lowest, at any Fermi level in the gap, so it would be seen only out of equilibrium, as after light or irradiation."], "structure_in_HSE06": {"in_words": "One N lies on a 2-fold site of O, with 2 Si at 1.70 Å. One N lies on a 2-fold site of O, with 2 Si at 1.62 Å. Those two atoms are 4.02 Å apart.", "atoms_as_element_x_y_z_spin": ["N 0.00 -1.57 1.25 0.82", "N 0.00 1.57 -1.25 0.01", "Si 1.52 2.00 -1.60 0.00", "Si -1.52 2.00 -1.60 0.00", "Si 1.62 -1.79 0.82 0.00", "Si -1.63 -1.79 0.82 0.00"]}, "spin_on_all_atoms_by_element": {"HSE06": {"N": 0.98, "O": 0.01, "Si": 0.01}, "DD-PBE0": {"N": 0.98, "O": 0.01, "Si": 0.01}, "r²SCAN": {"N": 0.98, "O": 0.01, "Si": 0.0}, "PBEsol": {"N": 0.96, "O": 0.02, "Si": 0.02}}, "isotopes": {"¹⁴N": {"I": "1", "γ/2π_MHz/T": 3.078, "Q_barn": 0.02044, "natural_abundance_percent": 99.632, "tests_on_radicals": {"with s-like spin": {"all_electron_a_in_HSE06_MHz": 127, "VASP's_error_percent": {"HSE06": 2, "r²SCAN": 13, "PBEsol": 5}}, "with pure p spin": {"all_electron_a_in_HSE06_MHz": 26.2, "VASP's_error_percent": {"HSE06": 6, "r²SCAN": 67, "PBEsol": 22}}, "VASP's_error_in_b_in_HSE06_percent": 3}}, "²⁹Si": {"I": "1/2", "γ/2π_MHz/T": -8.465, "natural_abundance_percent": 4.6832, "tests_on_radicals": {"with s-like spin": {"all_electron_a_in_HSE06_MHz": -416, "VASP's_error_percent": {"HSE06": 1, "r²SCAN": -5, "PBEsol": 2}}, "with pure p spin": {"all_electron_a_in_HSE06_MHz": -145, "VASP's_error_percent": {"HSE06": 3, "r²SCAN": -15, "PBEsol": 8}}, "VASP's_error_in_b_in_HSE06_percent": -1}}, "¹⁷O": {"I": "5/2", "γ/2π_MHz/T": -5.774, "Q_barn": -0.0256, "natural_abundance_percent": 0.038, "tests_on_radicals": {"with s-like spin": {"all_electron_a_in_HSE06_MHz": -275, "VASP's_error_percent": {"HSE06": 3, "r²SCAN": 15, "PBEsol": 6}}, "with pure p spin": {"all_electron_a_in_HSE06_MHz": -58.8, "VASP's_error_percent": {"HSE06": 5, "r²SCAN": 69, "PBEsol": 19}}, "VASP's_error_in_b_in_HSE06_percent": 2}}}, "about_the_shells": "No symmetry was imposed on the runs. The approximate point group has those of the crystal's operations that keep the nearby atoms within 0.07 Å (0.2 Å in a flexible network, if its bonds match), and the main spins and their couplings within 15%, in HSE06 or on a mesh if one was run. Spins and tensors are averaged over it, since the supercell and its k-point often have less symmetry than the defect. Where they split like nuclei by more than that, the group found is too low. A shell is the nuclei of one element that lie about as far from the defect's middle and whose principal values match within about 5% of the largest, by symmetry or by chance. Its values are their mean, and its place, neighbours and axis are those of one of them. Only the defect's own atoms, those with the most spin and the most strongly coupled are given, and none that lies nearly as close to the defect's image in the next cell. The values are for one frozen structure, whose spin can be gathered on fewer atoms than ESR finds. A real centre that hops or tunnels between like distortions shows their average, and one on another of the host's sites may differ.", "approximate_point_group": "Cs", "shells": [{"nucleus": "¹⁴N", "count": 1, "role": "the defect's own and the one with the most spin in HSE06", "place_Å": "0.00 -1.57 1.25", "neighbours": "2 Si at 1.70 Å", "spin_on_each_atom": {"HSE06": 0.824, "DD-PBE0": 0.843, "r²SCAN": 0.775, "PBEsol": 0.635}, "spin_in_its_sphere_in_HSE06": {"s": 0.019, "p": 0.522}, "isotropic_a_MHz": {"HSE06": 25.9, "DD-PBE0": 27.1, "r²SCAN": 47.2, "PBEsol": 16.6}, "core's_part_of_a_in_HSE06_MHz": -37.6, "axial_b_MHz": {"HSE06": 38.0, "DD-PBE0": 38.7, "r²SCAN": 36.5, "PBEsol": 29.0}, "principal_values_in_HSE06_MHz": [102, -12.8, -11.4], "axis_of_b_in_HSE06": "0.00 1.00 -0.07", "quadrupole_coupling_eQVzz/h_MHz": {"HSE06": 5.42, "DD-PBE0": 5.56, "r²SCAN": 5.06, "PBEsol": 3.86}, "η_in_HSE06": 0.52}, {"nucleus": "¹⁴N", "count": 1, "role": "the defect's own", "place_Å": "0.00 1.57 -1.25", "from_the_nearest_atom_with_the_most_spin_Å": 4.02, "neighbours": "2 Si at 1.62 Å", "spin_on_each_atom": {"HSE06": 0.008, "DD-PBE0": 0.006, "r²SCAN": 0.026, "PBEsol": 0.086}, "spin_in_its_sphere_in_HSE06": {"s": 0.001, "p": 0.006}, "isotropic_a_MHz": {"HSE06": 1.51, "DD-PBE0": 1.19, "r²SCAN": 4.19, "PBEsol": 8.86}, "core's_part_of_a_in_HSE06_MHz": -0.4, "axial_b_MHz": {"HSE06": 0.5, "DD-PBE0": 0.37, "r²SCAN": 1.35, "PBEsol": 3.85}, "principal_values_in_HSE06_MHz": [2.51, 1.03, 1.0], "axis_of_b_in_HSE06": "0.00 0.75 -0.67", "quadrupole_coupling_eQVzz/h_MHz": {"HSE06": 0.81, "DD-PBE0": 0.83, "r²SCAN": 0.64, "PBEsol": 0.46}, "η_in_HSE06": 0.48}, {"nucleus": "²⁹Si", "count": 2, "place_Å": "-1.63 -1.79 0.82", "from_the_nearest_atom_with_the_most_spin_Å": 1.7, "neighbours": "4 N at 1.70 to 1.73 Å", "spin_on_each_atom": {"HSE06": 0.002, "DD-PBE0": 0.002, "r²SCAN": -0.002, "PBEsol": 0.003}, "spin_in_its_sphere_in_HSE06": {"s": -0.004, "p": -0.009, "d": 0.007}, "isotropic_a_MHz": {"HSE06": 33.2, "DD-PBE0": 34.8, "r²SCAN": 33.7, "PBEsol": 24.4}, "axial_b_MHz": {"HSE06": -0.84, "DD-PBE0": -0.82, "r²SCAN": -0.66, "PBEsol": -0.82}, "principal_values_in_HSE06_MHz": [34.4, 33.8, 31.6], "axis_of_b_in_HSE06": "0.86 -0.37 0.34"}, {"nucleus": "¹⁴N", "count": 2, "place_Å": "1.98 -3.31 1.56", "from_the_nearest_atom_with_the_most_spin_Å": 2.65, "neighbours": "3 Si at 1.72 to 1.73 Å", "spin_on_each_atom": {"HSE06": 0.049, "DD-PBE0": 0.045, "r²SCAN": 0.057, "PBEsol": 0.063}, "spin_in_its_sphere_in_HSE06": {"s": 0.004, "p": 0.035}, "isotropic_a_MHz": {"HSE06": 8.67, "DD-PBE0": 8.88, "r²SCAN": 9.62, "PBEsol": 6.99}, "core's_part_of_a_in_HSE06_MHz": -2.6, "axial_b_MHz": {"HSE06": 2.87, "DD-PBE0": 2.68, "r²SCAN": 3.27, "PBEsol": 3.31}, "principal_values_in_HSE06_MHz": [14.4, 5.85, 5.76], "axis_of_b_in_HSE06": "0.93 -0.22 0.29", "quadrupole_coupling_eQVzz/h_MHz": {"HSE06": -1.94, "DD-PBE0": -1.99, "r²SCAN": -1.78, "PBEsol": -1.67}, "η_in_HSE06": 0.07}, {"nucleus": "²⁹Si", "count": 2, "place_Å": "-2.87 -4.56 0.81", "from_the_nearest_atom_with_the_most_spin_Å": 4.17, "neighbours": "1 O at 1.62 Å and 3 N at 1.72 Å", "spin_on_each_atom": {"HSE06": 0.003, "DD-PBE0": 0.003, "r²SCAN": 0.003, "PBEsol": 0.004}, "spin_in_its_sphere_in_HSE06": {"s": 0.001, "p": 0.001, "d": 0.001}, "isotropic_a_MHz": {"HSE06": -4.89, "DD-PBE0": -4.67, "r²SCAN": -5.09, "PBEsol": -5.37}, "axial_b_MHz": {"HSE06": -0.66, "DD-PBE0": -0.64, "r²SCAN": -0.69, "PBEsol": -0.67}, "principal_values_in_HSE06_MHz": [-6.21, -4.32, -4.13], "axis_of_b_in_HSE06": "0.18 0.78 0.60"}, {"nucleus": "¹⁴N", "count": 2, "place_Å": "2.54 -0.54 1.56", "from_the_nearest_atom_with_the_most_spin_Å": 2.76, "neighbours": "3 Si at 1.72 to 1.73 Å", "spin_on_each_atom": {"HSE06": 0.026, "DD-PBE0": 0.024, "r²SCAN": 0.033, "PBEsol": 0.04}, "spin_in_its_sphere_in_HSE06": {"s": 0.001, "p": 0.02}, "isotropic_a_MHz": {"HSE06": 1.58, "DD-PBE0": 1.71, "r²SCAN": 2.17, "PBEsol": 1.08}, "core's_part_of_a_in_HSE06_MHz": -1.52, "axial_b_MHz": {"HSE06": 1.7, "DD-PBE0": 1.55, "r²SCAN": 2.07, "PBEsol": 2.24}, "principal_values_in_HSE06_MHz": [4.98, -0.18, -0.05], "axis_of_b_in_HSE06": "0.99 -0.12 0.04", "quadrupole_coupling_eQVzz/h_MHz": {"HSE06": -2.06, "DD-PBE0": -2.1, "r²SCAN": -1.9, "PBEsol": -1.82}, "η_in_HSE06": 0.08}, {"nucleus": "¹⁷O", "count": 2, "place_Å": "4.45 -4.24 1.03", "from_the_nearest_atom_with_the_most_spin_Å": 5.19, "neighbours": "2 Si at 1.62 Å", "spin_on_each_atom": {"HSE06": 0.002, "DD-PBE0": 0.002, "r²SCAN": 0.003, "PBEsol": 0.004}, "spin_in_its_sphere_in_HSE06": {"p": 0.002}, "isotropic_a_MHz": {"HSE06": -2.44, "DD-PBE0": -2.24, "r²SCAN": -3.15, "PBEsol": -3.3}, "core's_part_of_a_in_HSE06_MHz": 0.23, "axial_b_MHz": {"HSE06": -0.4, "DD-PBE0": -0.36, "r²SCAN": -0.51, "PBEsol": -0.59}, "principal_values_in_HSE06_MHz": [-3.24, -2.07, -2.02], "axis_of_b_in_HSE06": "0.77 -0.47 -0.44", "quadrupole_coupling_eQVzz/h_MHz": {"HSE06": -5.32, "DD-PBE0": -5.35, "r²SCAN": -5.06, "PBEsol": -5.0}, "η_in_HSE06": 0.08}, {"nucleus": "²⁹Si", "count": 2, "place_Å": "1.57 -3.44 3.23", "from_the_nearest_atom_with_the_most_spin_Å": 3.14, "neighbours": "1 O at 1.62 Å and 3 N at 1.72 to 1.73 Å", "spin_on_each_atom": {"HSE06": 0.0, "DD-PBE0": 0.0, "r²SCAN": 0.0, "PBEsol": 0.0}, "isotropic_a_MHz": {"HSE06": 1.01, "DD-PBE0": 0.98, "r²SCAN": 1.48, "PBEsol": 1.32}, "axial_b_MHz": {"HSE06": -0.42, "DD-PBE0": -0.43, "r²SCAN": -0.4, "PBEsol": -0.33}, "principal_values_in_HSE06_MHz": [1.53, 1.34, 0.17], "axis_of_b_in_HSE06": "0.60 -0.49 0.63"}], "agreement_between_methods": {"about": "Each is against HSE06. The overlap is 1 − Σ|s − s′|/Σ(|s| + |s′|) over all atoms, and is 1 where their spins are the same. The counts and the mean are over the shells above that have a principal value of 5 MHz or more in HSE06, and the mean is of the changes' sizes, in the principal value whose axis lies nearest to that of HSE06's largest.", "DD-PBE0": {"overlap_of_the_atoms'_spins": 0.98, "shells_with_the_same_sign_of_a": "4 of 4", "same_strongest_shell": true, "mean_change_in_the_largest_principal_value_percent": 3}, "r²SCAN": {"overlap_of_the_atoms'_spins": 0.94, "shells_with_the_same_sign_of_a": "4 of 4", "same_strongest_shell": true, "mean_change_in_the_largest_principal_value_percent": 9}, "PBEsol": {"overlap_of_the_atoms'_spins": 0.81, "shells_with_the_same_sign_of_a": "4 of 4", "same_strongest_shell": true, "mean_change_in_the_largest_principal_value_percent": 17}}, "host_crystal": {"space_group": "Cmc2_1", "primitive_cell_Å": ["0.0000 0.0000 4.8559", "4.4423 2.7505 0.0000", "-4.4423 2.7505 0.0000"], "supercell_matrix": [[-2, 2, 1], [-2, -2, -1], [0, -2, 1]], "nearest_image_Å": 13.5}, "run_times": ["a rough start in PBEsol or PBEsol+U, an HSE06 relaxation, and the couplings in HSE06 and then in the three other methods, in VASP (160 atoms): 3,697 s on 16 vCPUs (AMD EPYC)."]}